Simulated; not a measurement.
{"formula": "Rh3Cu2Sb", "space_group": "P-3m1", "property": "plasma frequency and Fermi velocity", "method": {"name": "r²SCAN", "program": "The DFT code and BoltzTraP2 26.3.1", "known_error": "In our tests on 28 metals, its plasma frequencies missed the measured ones by 13% in the median and were mostly too high, most of all in the magnets Fe and FeSn, at 1.7 and 2.6 times the measured."}, "notes": ["BoltzTraP2 interpolated the bands from 724 irreducible k-points. The sums over the Fermi surface are at 300 K, without spin–orbit coupling. The plasma frequency is Drude's, unscreened. All electrons are taken to have one mean free path λ, which isn't calculated. Correlations that make electrons heavier are left out."], "structure": {"cell": {"a": 4.285, "c": 5.282}, "sites": [["Rh", "1a", 0, 0, 0], ["Rh", "2d", "1/3", "2/3", 0.3367], ["Cu", "2d", "1/3", "2/3", 0.8563], ["Sb", "1b", 0, 0, 0.5]], "relaxed_in": "r²SCAN", "starting_structure": "a calculated one from the Open Quantum Materials Database"}, "values": {"plasma_frequency_eV": 4.36, "rms_fermi_velocity_1e5_m_per_s": 4.01, "resistivity_times_mean_free_path_1e-16_ohm_m2": 11.5, "lowest_plasma_frequency_eV": 3.67, "highest_plasma_frequency_eV": 4.67, "resistivity_times_mean_free_path_along_best_axis_1e-16_ohm_m2": 10.4, "resistivity_times_mean_free_path_along_worst_axis_1e-16_ohm_m2": 14.5}, "ground_state": {"method": "r²SCAN", "program": "dft", "energy_above_hull_meV_per_atom": 0, "magnetic_order": "none"}, "notes_on_the_results": {"notes": ["The plasma frequency is 4.67 eV in the ab plane and 3.67 along c, with a root mean square of 4.36. On their own k-mesh, these sums have 0.63 states per eV and atom at the Fermi level.", "The resistivity times λ is 10.4 × 10⁻¹⁶ Ω m² in the ab plane and 14.5 along c, with a harmonic mean of 11.5."]}, "run_times": {"this_property": ["r²SCAN single point with band energies, 4 runs (6 atoms, 486 k-points): from 12 s (bands at 101 k-points) to 23 s (bands at 320 k-points) on 4 vCPUs (AMD EPYC), summing to 68 s.", "r²SCAN single point with band energies (6 atoms, 486 k-points, bands at 724 k-points): 12 s on 16 vCPUs (AMD EPYC).", "BoltzTraP2, band interpolation and Boltzmann transport, 3 runs (6 atoms, 6 bands): from 9 s (101 irreducible k-points) to 11 s (724 irreducible k-points) on 4 vCPUs (AMD EPYC), summing to 29 s.", "Together these used 9.7 vCPU-minutes."]}}